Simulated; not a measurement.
{"formula": "Nb4BC2", "space_group": "Cmcm", "property": "pair of antisites", "of": {"defect": "B and Nb on each other's sites", "charge": 0}, "method": {"name": "r²SCAN supercell, relaxed in a fixed cell", "program": "dft", "known_error": "It wasn't checked against measurement; in our tests larger cells changed it by up to 0.52 eV, and may change it by more where the two atoms aren't neighbours or leave their sites."}, "notes": ["Two nearby atoms of unlike elements, from among B and Nb, were exchanged in a supercell of 70 atoms that repeats every 9.5 Å, and all atoms were relaxed in the fixed cell.", "An element's sites are numbered in the order in which the structure lists them."], "values": {"energy_to_exchange_two_nearby_atoms_eV": 9.09}, "structure": {"cell": {"a": 3.206, "b": 10.261, "c": 10.736}, "sites": [["Nb", "4a", 0, 0, 0], ["Nb", "4c", 0, 0.4439, 0.25], ["Nb", "8f", 0, 0.2738, 0.6167], ["B", "4c", 0, 0.1016, 0.25], ["C", "8f", 0, 0.361, 0.0644]], "relaxed_in": "r²SCAN", "starting_structure": "a calculated one from the Alexandria database"}, "ground_state": {"method": "r²SCAN", "program": "dft", "energy_above_hull_meV_per_atom": 53, "magnetic_order": "none"}, "notes_on_the_results": {"notes": ["The cheapest pair that stays exchanged is B–Nb3 (4.11 Å), whose exchange takes 9.09 eV.", "The mean distance to the atoms that were nearest to each site goes from 2.43 to 2.57 Å with Nb on B's site (6 Nb) and from 2.17 to 1.65 Å with B on Nb3's site (3 C). The distances that shorten by 0.4 Å or more, to under 3.6 Å, are 3 B–Nb from 3.04 to 2.41 Å, 3 B–C from 2.17 to 1.65 Å and 1 B–B from 4.32 to 3.50 Å. One B atom moves by 0.9 Å.", "A learned potential (PET-OMat) gave DFT its first guesses. It also pushed the atoms around this pair to look for other minima, and the lowest that it reached in that way led DFT to a higher form. Also relaxed: B–Nb1 (2.88 Å), 0.01 eV higher; B–Nb3 (4.32 Å), 0.04 eV higher; B–Nb3 (4.11 Å) from a pushed guess, 0.08 eV higher; B–Nb2 (3.51 Å), 0.77 eV higher. Part of that comparison is only on the relaxation's coarser k-points. B–Nb2 (2.28 Å) and B–Nb3 (2.50 Å) don't count, since on relaxing one of the two atoms goes back to its own site. But the exchange of B–Nb2 (2.28 Å) then leaves another defect, with an atom of B 1.8 Å from the nearest B site. That takes only about 3.8 eV, on the relaxation's k-points and with no further check, so the crystal may disorder more easily than its swap suggests."]}, "run_times": {"this_property": ["The learned potential PET-OMat, relaxations of a supercell with an antisite pair, 2 runs (70 atoms, 3 defect positions): 44 to 46 s each on 16 vCPUs.", "r²SCAN relaxation in a fixed cell, 9 runs (70 atoms, 16 k-points): from 24 s (7 steps) to 1.8 min (12 steps) on 16 vCPUs, summing to 7.2 min.", "r²SCAN single point, 21 runs: from 7 s (14 atoms, 900 k-points) to 9.2 min (70 atoms, 180 k-points) on 16 vCPUs, summing to 51 min.", "r²SCAN single point (14 atoms, 80 k-points): 11 s on 4 vCPUs (Intel Xeon).", "Together these used 16 vCPU-hours.", "Its runs, timed or not, include those on the perfect crystal."]}}